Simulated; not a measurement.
{"formula": "Ca4Al6O12Te", "space_group": "I-43m", "property": "surface energy and band edges", "of": {"face": "(1 0 0)", "terminations": ["4 O, with 2 Ca at 0.42 Å beneath it as cut", "2 O, with Al4Te at 0.57 Å beneath it as cut"]}, "method": {"name": "r²SCAN on a slab", "program": "dft"}, "notes": ["The cut breaks 4.8 Al–O (1.75 Å), 2.4 Ca–O (2.28 Å) and 2.4 Ca–Te (3.12 Å) bonds per nm², besides 2.4 Ca–O (3.09 Å) contacts, for the two new faces together.", "The slab's two sides differ, so its energy and stress are their means, and any pair of numbers is in the order of the terminations.", "The slab is bare and stoichiometric. A learned potential (PET-OMat) chose its cut.", "The values leave out spin–orbit coupling.", "The remaining notes are on the crystal's structure and ground state.", "The gap in r²SCAN is typically 20 to 30% too narrow, by our tests.", "With spin–orbit coupling a gap in r²SCAN is usually too narrow, so it needn't be nearer the real one than the gap without."], "caution": "Some of these results are doubtful; see the notes after them.", "values": {"mean_surface_energy_J_per_m2": null, "ionisation_energy_eV": null, "electron_affinity_eV": null}, "structure": {"cell": {"a": 9.161}, "sites": [["Ca", "8c", 0.1968, 0.1968, 0.1968], ["Al", "12d", 0.25, 0.5, 0], ["O", "24g", 0.1504, 0.1504, 0.4371], ["Te", "2a", 0, 0, 0]], "relaxed_in": "r²SCAN", "starting_structure": "a calculated one from the Materials Project", "slab": {"atoms": 115, "thickness_A": 22.9, "surface_cell": {"a": 9.16, "b": 9.16, "gamma": 90.0}}}, "ground_state": {"method": "r²SCAN", "program": "dft", "energy_above_hull_meV_per_atom": 0, "magnetic_order": "none"}, "notes_on_the_results": {"notes": ["As cut, the slab has an electric field inside, from a polar cut or from charge that passes between its sides, and it wasn't relaxed. Another termination of this face needn't have one. Such a field tilts a slab's levels, and makes its energy depend on its thickness. So its figures are unreliable, and none is given as a value."], "on_the_method": {"known_error": "None applies, since it gives no value."}}, "run_times": {"this_property": ["The learned potential PET-OMat, first guess at the structure, which DFT may not use (23 atoms): 10 s on 4 vCPUs (AMD EPYC).", "The learned potential PET-OMat, screening and relaxations of candidate slabs, 6 runs: from 2.1 min (at most 128 atoms, 1 face) to 8.2 min (at most 128 atoms, 7 faces) on 16 vCPUs (AMD EPYC), summing to 23 min.", "r²SCAN single point, 20 runs: from 32 s (69 atoms, 9 k-points, cell with vacuum) to 9.7 min (138 atoms, 24 k-points, cell with vacuum) on 16 vCPUs (AMD EPYC), summing to 54 min.", "r²SCAN single point, 6 runs (23 atoms): from 10 s (54 k-points) to 5.0 min (539 k-points) on 4 vCPUs, summing to 7.6 min.", "r²SCAN relaxation in a fixed cell (69 atoms, 4 k-points, cell with vacuum, 15 steps): 7 s on one H100 GPU.", "r²SCAN relaxation in a fixed cell (115 atoms, 4 k-points, cell with vacuum, 9 steps): 95 s on 16 vCPUs (AMD EPYC).", "r²SCAN single point with band energies (115 atoms, 9 k-points, bands at 12 k-points, cell with vacuum): 2.0 min on 16 vCPUs (AMD EPYC).", "r²SCAN single point with band energies (23 atoms, 3×3×3 k-mesh, bands at 1 k-point): 11 s on 4 vCPUs (AMD EPYC).", "HSE06 single point with band energies (23 atoms, 3×3×3 k-mesh, bands at 1 k-point): 37 s on 16 vCPUs (AMD EPYC).", "Together these used 22 vCPU-hours and 7 s of an H100.", "These runs were for 8 cuts of its faces together."]}}